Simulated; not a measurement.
{"formula": "Y2RhPt3Ge4", "space_group": "P-4m2", "property": "plasma frequency and Fermi velocity", "method": {"name": "r²SCAN", "program": "The DFT code and BoltzTraP2 26.3.1", "known_error": "In our tests on 28 metals, its plasma frequencies missed the measured ones by 13% in the median and were mostly too high, most of all in the magnets Fe and FeSn, at 1.7 and 2.6 times the measured."}, "notes": ["BoltzTraP2 interpolated the bands from 720 irreducible k-points. The sums over the Fermi surface are at 300 K, without spin–orbit coupling. The plasma frequency is Drude's, unscreened. All electrons are taken to have one mean free path λ, which isn't calculated. Correlations that make electrons heavier are left out."], "values": {"plasma_frequency_eV": 4.46, "rms_fermi_velocity_1e5_m_per_s": 5.37, "resistivity_times_mean_free_path_1e-16_ohm_m2": 13.8, "lowest_plasma_frequency_eV": 4.13, "highest_plasma_frequency_eV": 4.61, "resistivity_times_mean_free_path_along_best_axis_1e-16_ohm_m2": 12.8, "resistivity_times_mean_free_path_along_worst_axis_1e-16_ohm_m2": 16.4}, "structure": {"cell": {"a": 4.132, "c": 10.595}, "sites": [["Y", "2g", 0, 0.5, 0.2445], ["Rh", "1a", 0, 0, 0], ["Pt", "1b", 0.5, 0.5, 0], ["Pt", "2g", 0, 0.5, 0.6372], ["Ge", "1c", 0.5, 0.5, 0.5], ["Ge", "1d", 0, 0, 0.5], ["Ge", "2g", 0, 0.5, 0.8663]], "relaxed_in": "r²SCAN", "starting_structure": "a calculated one from the Alexandria database"}, "ground_state": {"method": "r²SCAN", "program": "dft", "energy_above_hull_meV_per_atom": 17, "magnetic_order": "none"}, "notes_on_the_results": {"notes": ["The plasma frequency is 4.61 eV in the ab plane and 4.13 along c, with a root mean square of 4.46. On their own k-mesh, these sums have 0.48 states per eV and atom at the Fermi level.", "The resistivity times λ is 12.8 × 10⁻¹⁶ Ω m² in the ab plane and 16.4 along c, with a harmonic mean of 13.8."]}, "run_times": {"this_property": ["r²SCAN single point with band energies (10 atoms, 256 k-points, bands at 50 k-points): 25 s on 4 vCPUs (AMD EPYC).", "r²SCAN single point with band energies, 6 runs (10 atoms, 256 k-points): from 11 s (bands at 126 k-points) to 36 s (bands at 720 k-points) on 16 vCPUs, summing to 2.5 min.", "BoltzTraP2, band interpolation and Boltzmann transport, 4 runs (10 atoms, 6 bands): from 5 s (50 irreducible k-points) to 8 s (720 irreducible k-points) on 4 vCPUs (AMD EPYC), summing to 23 s.", "Together these used 43 vCPU-minutes."]}}